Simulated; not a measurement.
{"formula": "CdZn7Se8", "space_group": "F-43m", "property": "point defect", "of": {"defect": "Se on Cd's site"}, "method": {"name": "HSE06 supercell at one k-point, with the atoms held where r²SCAN left them after a search in PBEsol, and corrected for its size", "program": "VASP 6.6.1, with our DFT code for the band gap and the permittivities, and pydefect 0.10.1 for the correction", "known_error": "This sort of defect wasn't checked systematically, but donors' levels deeper than 0.1 eV were 0.3 eV from measured ones on average, and anion vacancies' 0.5 eV."}, "notes": ["The remaining notes are on the crystal's structure and ground state.", "The gap in r²SCAN is typically 20 to 30% too narrow, by our tests."], "caution": "Some of these results are doubtful; see the notes after them.", "structure": {"cell": {"a": 11.452}, "sites": [["Cd", "4a", 0, 0, 0], ["Zn", "4b", 0.5, 0.5, 0.5], ["Zn", "24g", 0.0007, 0.25, 0.25], ["Se", "16e", 0.3749, 0.3749, 0.3749], ["Se", "16e", 0.8692, 0.8692, 0.8692]], "relaxed_in": "r²SCAN", "starting_structure": "an ordered model of a disordered alloy, made by putting other elements into a structure from the Materials Project or the Crystallography Open Database and relaxing it with the learned potential PET-OMat"}, "values": {"host_band_gap_eV": 2.21, "stable_charges": [2, 1, 0, -2], "further_charges_may_be_stable": true, "transition_levels": [{"charges": "+2/+1", "above_valence_band_eV": 0.32, "below_conduction_band_eV": 1.9}, {"charges": "+1/0", "above_valence_band_eV": 0.71, "below_conduction_band_eV": 1.51}, {"charges": "0/-2", "above_valence_band_eV": 1.93, "below_conduction_band_eV": 0.29}]}, "ground_state": {"method": "r²SCAN", "program": "our DFT code", "energy_above_hull_meV_per_atom": 12, "magnetic_order": "none"}, "notes_on_the_results": {"notes": ["Charges from +4 to −2 were calculated, in a supercell of 64 atoms whose images lie 11.5 Å apart. There, at one mean-value k-point, away from Γ, VASP relaxed 27 defect structures with PBEsol, and then, with r²SCAN, the best at each charge that the defect held. A relaxation stops, often at its first step in the second functional, once it is predicted to gain under 4 meV more in the first or 8 meV in the second, and that gain is counted. One that runs out of steps may have up to 50 meV left. The size correction (after Kumagai and Oba) uses a static permittivity of 9.6.", "VASP then ran HSE06 on five of the defect's structures and on the perfect cell, with the atoms held. Those are the states that were stable in r²SCAN or might become so, and the hybrid hasn't tested any other charge. The valence-band top is the perfect cell's highest level, moved by r²SCAN's step from its k-point to the true top, and the gap of 2.2 eV is HSE06's by our DFT code.", "As the Fermi level rises through the gap, the defect's charge goes from +2 to +1, then 0, then −2. (+2/+1) lies 0.32 eV above the valence-band top and 1.90 eV below the conduction-band bottom. (+1/0) lies 0.71 eV above the valence-band top and 1.51 eV below the conduction-band bottom. (0/−2) lies 1.93 eV above the valence-band top and 0.29 eV below the conduction-band bottom. It takes more than one electron at once, but there the charge −1 lies 0.03 eV higher, so near that a negative U isn't shown.", "Counting from the valence-band top, the study from r²SCAN's energies, in the same gap, has (+2/+1) at 0.34 eV; (+1/0) at 0.76 eV; (0/−2) at 1.84 eV.", "At a charge of +2, it has 4 Se at 2.51 to 2.62 Å, where Cd had 4 Se at 2.60 Å. At a charge of +1, with one unpaired electron and 84% of the atoms' spin on two Se, it has 4 Se at 2.56 to 3.03 Å, where Cd had 4 Se at 2.60 Å, and lies 0.6 Å off the site. At a charge of 0, it has 3 Se at 2.56 Å, where Cd had 4 Se at 2.60 Å, and lies 0.9 Å off the site. At a charge of −2, it has 2 Se at 2.45 to 2.82 Å and 2 Zn at 2.53 Å, where Cd had 4 Se at 2.60 Å, and lies 1.6 Å off the site, and one Se atom has moved 1.1 Å away from the defect's site.", "That near the conduction-band bottom, and at so high a charge, (0/−2) may not lie in the gap at all, given the error of the correction for the cell's size.", "Places off the site weren't searched at a charge of +4, and so small an ion may lie lower at one. Only the nearest neighbours are listed, so longer bonds may be left out."]}, "run_times": {"this_property": ["Our DFT code, r²SCAN single point (16 atoms, 3×3×3 k-mesh): 6 s on 4 vCPUs (AMD EPYC).", "Our DFT code, HSE06 single point (16 atoms, 3×3×3 k-mesh): 28 s on 16 vCPUs (AMD EPYC).", "Our DFT code, r²SCAN single point with band energies (16 atoms, 4×4×4 k-mesh, bands at 4 k-points): 8 s on 4 vCPUs (AMD EPYC).", "Our DFT code, r²SCAN DFPT Γ-point phonons, permittivity and Born charges with their ground state (16 atoms, 4×4×4 k-mesh, 4×4×4 k-mesh for the density and further k-points of its own for the field's response): 78 s on 16 vCPUs (AMD EPYC).", "pydefect, finite-size charge corrections, 29 runs: 2 to 4 s each on 4 vCPUs, summing to 76 s.", "Its runs, timed or not, include those on the perfect crystal, and the semilocal search for the defect's structures."]}}